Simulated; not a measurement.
{"title": "H₂O breaking the Si–Si back bond of (*Si)(*SiH)₂SiH, on Si(110), with one H on each top Si atom", "sort": "cleavage of a back bond", "process": "chemical etching, by neutral molecules or atoms in a vacuum, with no ions, light or solvent", "equation": "(*Si)(*SiH)₂SiH + H₂O(g) → (*SiH)₂SiH(OH) + *SiH", "notation": "A star marks an atom that is bound to the rest of the solid, a dot a dangling bond, and (g) one molecule or atom in the gas.", "surface": "Si(110), with one H on each top Si atom.", "molecules": ["H₂O, water"], "series": [{"series": "A molecule breaks one of a surface atom's bonds (the proton's relay: none; the surface: Si(110), with one H on each top Si atom; the site: 1; the bond: to *Si (a back bond); the atom's end groups: H; the atom's bonds to the solid: 3)", "what_changes": "the etchant", "here": "H₂O"}, {"series": "A molecule breaks one of a surface atom's bonds (the etchant: H₂O; the surface: Si(110), with one H on each top Si atom; the site: 1; the bond: to *Si (a back bond); the atom's end groups: H; the atom's bonds to the solid: 3)", "what_changes": "the proton's relay", "here": "none"}, {"series": "A molecule breaks one of a surface atom's bonds (the etchant: H₂O; the proton's relay: none; the surface: Si(110), with one H on each top Si atom; the site: 1; the atom's end groups: H; the atom's bonds to the solid: 3; the kind of bond: one to the solid)", "what_changes": "the bond", "here": "to *Si (a back bond)"}, {"series": "A molecule breaks one of a surface atom's bonds (the etchant: H₂O; the proton's relay: none; the surface: Si(110), with one H on each top Si atom; the site: 1; the bond: to *Si (a back bond); the atom's bonds to the solid: 3)", "what_changes": "the atom's end groups", "here": "H"}, {"series": "A molecule breaks one of a surface atom's bonds (the etchant: H₂O; the proton's relay: none; the atom's end groups: H; the atom's bonds to the solid: 3; the kind of bond: one to the solid)", "what_changes": "the surface and its site, and where an atom has unlike bonds the one that breaks", "here": "Si(110), with one H on each top Si atom; site 1; (*Si)(*SiH)₂SiH; bond to *Si (a back bond)"}], "method": {"slab": "The slab was cut from the bulk crystal, with 5 atomic layers and an H-capped back. The lowest layer and its H are held. For this record DFT relaxed all but the 24 held atoms of the slab's 84 (Si₆₀H₂₄), in a periodic cell of 11.53 by 10.87 Å at 90° (1.25 nm²) that is 25 Å high. The cell's sides and the held atoms' places were set beforehand, with our DFT code, another plane-wave PAW code.", "dft": "Plane-wave PAW DFT in VASP 6.6.1, with a cutoff of 500 eV, a 2×2 mesh of k-points shifted from Γ by 0.5 and 0.5 of a step, Gaussian smearing of 0.01 eV and a dipole correction. Each gas is one molecule in a box, at the same cutoff. The PAW datasets are VASP's H_GW, O_GW_new and Si, whose projectors are applied in real space on slabs. Structures were converged on r²SCAN+rVV10's own forces, to 0.03 eV/Å unless a doubt says otherwise, by our optimiser, in which a learned potential only chooses the next point. A few later relaxations took BFGS steps instead. Each energy is then a single point from a fresh start, with its total moment held at a whole number. Where a closed shell on a slab had orbitals that polarise easily, or a narrow gap, a start with opposed moments was tried too, and a triplet if that won, if the gap was narrow or, in r²SCAN+rVV10, if one atom had filled and empty levels close together. A molecule with a small gap was tried at other total moments. Other methods began from r²SCAN+rVV10's moments, and on a slab kept an open shell's total. The lowest state is given, and that search can miss a lower one. The values in HSE06-D3(BJ), rev-vdW-DF2 and RPBE are such single points on r²SCAN+rVV10's structures, and not those methods' own minima or saddles. RPBE has no dispersion term, so can put a state that dispersion binds, as it does a large adsorbed molecule, far too high. Short launches in RPBE start each run, seed its spins, and print the charges of r²SCAN+rVV10's orbitals, which they then hold still. Their energies and forces, of which VASP can warn, aren't used. HSE06's exact exchange is on VASP's coarser grid (PRECFOCK = Fast), which by an estimate puts about 1% of such cases off by 0.02 to 0.05 eV, or over 10% of a small value.", "search": "Paths were searched with the potential PET-MAD (PET-MAD-S 1.6, learned from r²SCAN without spin), with D3(BJ) added. From 1 choice of reacting atoms it relaxed 96 poses with the bonds half made, tried to climb from 2 of them to saddles, and drove the bonds from 10 other starts, and found 12 paths, repeats included. 2 of the lowest paths were then tried in DFT. The record gives one that runs downhill from the gas if there is one, and otherwise the lowest, preferring those without side reactions. Each saddle has a negative curvature in DFT, and was followed down on both sides. A lower path, or another reaction altogether, may exist. Any barrier between the gas and the path's start wasn't searched for in DFT. Beside those counts, a second search from 22 new starts, with another learned potential, offered DFT one further path. The path that is given came from it. The lowest product was also sought by a second search, from new starts.", "clusters": "A value “on a cluster” is the slab's in HSE06-D3(BJ), plus the named method's less HSE06-D3(BJ)'s on H18OSi7, which is cut from each structure around the reacting atoms, with H on its 13 cut bonds. A gas is its own cluster. Those runs are PySCF's, all-electron and scalar-relativistic (X2C), with density fitting and no counterpoise correction. The functionals are in x2c-TZVPPall with added diffuse functions, and the VV10 and rVV10 terms are evaluated on densities that were converged without them. CCSD(T) is on restricted Hartree–Fock orbitals in x2c-TZVPPall, with a frozen core, and without the empty natural orbitals that MP2 and HSE06 hardly fill. MP2 adds those orbitals and the step to x2c-QZVPPall with diffuse functions, without extrapolating. Whatever the cluster leaves out, such as most of a molecule's binding by dispersion, stays the hybrid's. As a test of the cut, the change from r²SCAN+rVV10 to HSE06-D3(BJ) in the barrier differs by 0.05 eV between cluster and slab, or 3% of that value. In six steps of deposition, ωB97M-V's values on a cluster lay a mean 0.07 eV (6%) from its values on the whole slab in our DFT code, mostly binding more, and 0.19 eV (25%) for one adsorption.", "zero_point_terms": "They are harmonic, from the vibrations of 13 atoms at and around the reacting bonds, with all the others held. DFT's are from central differences of 0.03 Å, which soften the turning of an X–H, so that a free H₂'s or HF's reads up to about 200i cm⁻¹. "}, "known_errors": ["Where 17 saddles from the same search were set against experiments, mostly for small molecules on silicon and metals, r²SCAN+rVV10's energy from the gas was off by 0.38 eV on average (70% of their mean size), and too low in 16. Against seven measured activation energies of eliminations from silanes, halodisilanes and germanes in the gas, r²SCAN+rVV10 with zero-point terms was off by 0.18 eV on average (8%), and missed our mark on the changes between like reactions (0.28 eV off, or about 100% of their mean size). On those molecules ωB97M-V (7%) and CCSD(T) (5%) met our marks. The highest step of one atom's removal didn't predict the measured activation energies of eight whole etches of Si and SiO₂, and missed our mark. Three of those, all by halogens or their atoms, had a stage for which no path to a stable product was found, and the other five were off by 0.8 eV on average (about 80%). These checks, and any counts of repeated searches, are from calculations in our DFT code, another code. The quickest 26 of 28 steps that were searched afresh in both codes had the same sort of outcome, though in one a search found only a part of the path. Their r²SCAN+rVV10 barriers and other energies differed by a mean 0.018 eV (under 2%), and by at most 0.05 eV but for two reaction energies (0.13 and 0.28 eV), whose searches probably found different products. The other 2 weren't compared.", "In a random 44 steps with a whole barrier, a harder search from another seed moved that by a mean 0.04 eV (3%), and lowered no highest saddle by over 0.05 eV, but in two it found only a barrier 0.3 or 0.5 eV (5 or 48%) higher. Of eight with a partial or stray path, it lowered one by 1.05 eV (75% of those barriers' mean). Of 11 with no barrier, it gave a saddle in one. ", "Energies are electronic ones, extrapolated to no smearing, with no zero-point, thermal or entropy terms and no spin–orbit coupling. They hold for this slab and coverage, and the slab's size wasn't varied for this case."], "reacting_bonds": {"mechanism_searched": "The reacting Si atom gains OH, and the Si atom from which it parts gains H.", "site_and_mechanism": "directly", "bonds_to_form": ["Si49–O85", "Si46–H86"], "bonds_to_break": ["O85–H86", "Si49–Si46"]}, "outcome": "One saddle was found on the path.", "values": [{"quantity": "barrier", "definition": "The energy of the saddle less that of the path's start.", "eV": {"r²SCAN+rVV10": 1.47, "CCSD(T) on a cluster": 1.64, "HSE06-D3(BJ)": 1.47, "rev-vdW-DF2": 1.4, "RPBE": 1.69, "ωB97M-V on a cluster": 1.52}, "agreement": "The slab's 3 methods with dispersion span 0.07 eV, or 5% of r²SCAN+rVV10's value.", "zero_point_term_to_add_eV": {"r²SCAN+rVV10": 0.03}}, {"quantity": "saddle's energy from the gas", "definition": "The energy of the saddle less that of the reactants apart. It's negative where the saddle lies below the gas's level.", "eV": {"r²SCAN+rVV10": 1.33, "CCSD(T) on a cluster": 1.53, "HSE06-D3(BJ)": 1.35, "rev-vdW-DF2": 1.27, "RPBE": 1.73, "ωB97M-V on a cluster": 1.4}, "agreement": "The slab's 3 methods with dispersion agree on the sign, and span 0.08 eV, or 6% of r²SCAN+rVV10's value. RPBE, without dispersion, has the same sign as r²SCAN+rVV10.", "zero_point_term_to_add_eV": {"r²SCAN+rVV10": 0.05}}, {"quantity": "reverse barrier", "definition": "The energy of the saddle less that of the path's end.", "eV": {"r²SCAN+rVV10": 1.54, "CCSD(T) on a cluster": 1.66, "HSE06-D3(BJ)": 1.37, "rev-vdW-DF2": 1.44, "RPBE": 1.56, "ωB97M-V on a cluster": 1.62}, "agreement": "The slab's 3 methods with dispersion span 0.17 eV, or 11% of r²SCAN+rVV10's value.", "zero_point_term_to_add_eV": {"r²SCAN+rVV10": 0.05}}, {"quantity": "largest rise", "definition": "Each method's own largest rise from one state to a later one, between the reactants and the products, among the states that it calculated. In r²SCAN+rVV10 it's from the path's start to the saddle.", "eV": {"r²SCAN+rVV10": 1.47, "CCSD(T) on a cluster": 1.64, "HSE06-D3(BJ)": 1.47, "rev-vdW-DF2": 1.4, "RPBE": 1.73, "ωB97M-V on a cluster": 1.52}, "agreement": "The slab's 3 methods with dispersion span 0.07 eV, or 5% of r²SCAN+rVV10's value.", "zero_point_term_to_add_eV": {"r²SCAN+rVV10": 0.03}}, {"quantity": "adsorption energy", "definition": "The energy of the path's start less that of the reactants apart. It's negative where the gas binds, before it reacts. Only places near the reacting sites were searched.", "eV": {"r²SCAN+rVV10": -0.14, "CCSD(T) on a cluster": -0.12, "HSE06-D3(BJ)": -0.13, "rev-vdW-DF2": -0.13, "RPBE": 0.05, "ωB97M-V on a cluster": -0.12}, "agreement": "The slab's 3 methods with dispersion agree on the sign, and span 0.01 eV, or 7% of r²SCAN+rVV10's value. RPBE, without dispersion, has the opposite sign to r²SCAN+rVV10.", "zero_point_term_to_add_eV": {"r²SCAN+rVV10": 0.02}}, {"quantity": "reaction energy", "definition": "The energy of the path's end less that of the reactants apart. It's negative where the step releases energy. The product is the minimum in which this path ends, and may not be the lowest.", "eV": {"r²SCAN+rVV10": -0.21, "CCSD(T) on a cluster": -0.13, "HSE06-D3(BJ)": -0.03, "rev-vdW-DF2": -0.16, "RPBE": 0.17, "ωB97M-V on a cluster": -0.22}, "agreement": "The slab's 3 methods with dispersion agree on the sign, and span 0.18 eV, or 86% of r²SCAN+rVV10's value. RPBE, without dispersion, has the opposite sign to r²SCAN+rVV10.", "zero_point_term_to_add_eV": {"r²SCAN+rVV10": 0.0}}, {"quantity": "reaction energy to the lowest product found", "definition": "The same equation's energy, to the lowest product found, which was built from another form of it by exchanging the places of unlike groups on one or two atoms, and relaxed by DFT. No path to that product was calculated. This case's series take this value. Its route or site: directly. In it Si46 is bonded to H86, Si28, Si37 and Si39; Si49 is bonded to H73, O85, Si58 and Si56; O85 is bonded to H87 and Si49; H86 is bonded to Si46.", "eV": {"r²SCAN+rVV10": -0.28, "HSE06-D3(BJ)": -0.1, "rev-vdW-DF2": -0.24, "RPBE": 0.05}, "agreement": "The slab's 3 methods with dispersion agree on the sign, and span 0.18 eV, or 64% of r²SCAN+rVV10's value. RPBE, without dispersion, has the opposite sign to r²SCAN+rVV10."}], "rate_constants": {"about": "log₁₀ of rates in s⁻¹ over one saddle at one site, by harmonic transition-state theory. Each takes its method's energies, and r²SCAN+rVV10's quantum vibrations of the atoms that the zero-point terms cover, with those under 50 cm⁻¹ raised to that. The spread is that of the methods with dispersion. It isn't the whole error, since tunnelling, other paths, anharmonic motion and the other atoms' entropy are left out. None is given where a barrier is too low for the theory, or from a molecule that the method binds by under 3kT. They haven't been checked against measurements, and aren't rates of growth or etching.", "tables": [{"of": "From the gas over the saddle. It's for a free site and an ideal gas at 1 Torr, and holds while adsorbed molecules mostly desorb again. None is given where they would mostly fill the site.", "rates": [{"celsius": 25, "log10_per_second": {"r²SCAN+rVV10": -20.6, "CCSD(T) on a cluster": -23.9, "HSE06-D3(BJ)": -20.9, "rev-vdW-DF2": -19.7, "RPBE": -27.4, "ωB97M-V on a cluster": -21.9}, "spread_in_decades": 4.2}, {"celsius": 250, "log10_per_second": {"r²SCAN+rVV10": -10.7, "CCSD(T) on a cluster": -12.6, "HSE06-D3(BJ)": -10.8, "rev-vdW-DF2": -10.1, "RPBE": -14.6, "ωB97M-V on a cluster": -11.4}, "spread_in_decades": 2.5}, {"celsius": 600, "log10_per_second": {"r²SCAN+rVV10": -5.3, "CCSD(T) on a cluster": -6.4, "HSE06-D3(BJ)": -5.4, "rev-vdW-DF2": -5.0, "RPBE": -7.6, "ωB97M-V on a cluster": -5.7}, "spread_in_decades": 1.4}]}, {"of": "From the path's start over the saddle. The molecule can desorb instead, so this doesn't rank gases by how readily they react.", "rates": [{"celsius": 25, "log10_per_second": {"r²SCAN+rVV10": -14.6, "CCSD(T) on a cluster": -17.6, "HSE06-D3(BJ)": -14.7, "rev-vdW-DF2": -13.5, "RPBE": null, "ωB97M-V on a cluster": -15.6}, "spread_in_decades": 4.1}]}, {"of": "Backwards from the path's end over the saddle.", "rates": [{"celsius": 25, "log10_per_second": {"r²SCAN+rVV10": -14.7, "CCSD(T) on a cluster": -16.7, "HSE06-D3(BJ)": -11.9, "rev-vdW-DF2": -13.0, "RPBE": -15.0, "ωB97M-V on a cluster": -16.1}, "spread_in_decades": 4.8}, {"celsius": 250, "log10_per_second": {"r²SCAN+rVV10": -3.1, "CCSD(T) on a cluster": -4.2, "HSE06-D3(BJ)": -1.5, "rev-vdW-DF2": -2.1, "RPBE": -3.3, "ωB97M-V on a cluster": -3.9}, "spread_in_decades": 2.7}, {"celsius": 600, "log10_per_second": {"r²SCAN+rVV10": 3.1, "CCSD(T) on a cluster": 2.4, "HSE06-D3(BJ)": 4.0, "rev-vdW-DF2": 3.7, "RPBE": 3.0, "ωB97M-V on a cluster": 2.6}, "spread_in_decades": 1.6}]}]}, "states": {"about": "All of these are r²SCAN+rVV10's, unless a key names another method. An atom's number is its place in the cell, and a bonded neighbour is any atom within about 1.3 times the sum of the covalent radii, which at a saddle can be a mere contact. Energies count from the surface before the step, with any arriving gas far away. An imaginary wavenumber is from DFT's curvature along a direction that the optimiser's model gave, so its size is roughly a lower limit. Stiff vibrations are the harmonic ones above 1300 cm⁻¹, of the atoms around the reacting bonds alone. A slab's gap and edges are those of the whole thin slab at its k-points, surface states and underside included, so they aren't the material's own. Those points omit Γ, so they can overstate even the slab's gap, and serve only to compare states. Where a molecule has no bound empty level, its LUMO is a state of its box. The dipole is the whole cell's, and is positive where its positive end is on top. Bader's charges are left out where their basins were doubtful, and on a slab with covalent bonds between like atoms, where their signs can mislead. Hirshfeld's are on another scale, and are usually several times smaller. ", "in_order": [{"state": "the surface before the step", "is": "a minimum", "lengths_Å": {"Si49–Si46": 2.35}, "stiff_vibrations_per_cm": [2145, 2145, 2150], "bonded_neighbours_Å": {"Si46": "Si49 2.35, Si28 2.35, Si37 2.35, Si39 2.35", "Si49": "H73 1.49, Si56 2.34, Si58 2.34, Si46 2.35"}, "hirshfeld_charges_e": {"Si46": 0.0, "Si49": 0.07}, "gap_eV": {"r²SCAN+rVV10": 2.07, "HSE06-D3(BJ)": 2.51}, "band_edges_from_the_vacuum_eV": {"r²SCAN+rVV10": {"highest_filled": -5.31, "lowest_empty": -3.23}, "HSE06-D3(BJ)": {"highest_filled": -5.54, "lowest_empty": -3.03}}, "dipole_e_Å": 0.0}, {"state": "the arriving gas", "is": "a molecule of H₂O", "lengths_Å": {"O85–H86": 0.96}, "stiff_vibrations_per_cm": [1629, 3778, 3882], "bonded_neighbours_Å": {"O85": "H86 0.96, H87 0.96", "H86": "O85 0.96"}, "hirshfeld_charges_e": {"O85": -0.31, "H86": 0.15}, "homo_lumo_gap_eV": {"r²SCAN+rVV10": 7.19, "HSE06-D3(BJ)": 7.95}}, {"state": "the path's start", "is": "a minimum", "energy_eV": -0.14, "lengths_Å": {"Si49–O85": 5.2, "Si46–H86": 5.17, "O85–H86": 0.96, "Si49–Si46": 2.35}, "stiff_vibrations_per_cm": [1622, 2129, 2146, 2149, 3744, 3851], "bonded_neighbours_Å": {"Si46": "Si49 2.35, Si28 2.35, Si37 2.35, Si39 2.35", "Si49": "H73 1.50, Si58 2.34, Si56 2.34, Si46 2.35", "O85": "H87 0.96, H86 0.96", "H86": "O85 0.96"}, "hirshfeld_charges_e": {"Si46": 0.0, "Si49": 0.07, "O85": -0.29, "H86": 0.13}, "gap_eV": {"r²SCAN+rVV10": 2.07, "HSE06-D3(BJ)": 2.51}, "dipole_e_Å": -0.1}, {"state": "the saddle", "is": "a saddle", "energy_eV": 1.33, "lengths_Å": {"Si49–O85": 1.86, "Si46–H86": 2.22, "O85–H86": 1.01, "Si49–Si46": 3.12}, "angles_deg": {"H86–O85–Si49": 103, "Si46–Si49–O85": 70, "O85–H86–Si46": 137, "Si49–Si46–H86": 48}, "stiff_vibrations_per_cm": [1409, 2062, 2121, 2124, 2977, 3618], "bonded_neighbours_Å": {"Si46": "Si28 2.35, Si37 2.37, Si39 2.37", "Si49": "H73 1.51, O85 1.86, Si58 2.33, Si56 2.33", "O85": "H87 0.97, H86 1.01, Si49 1.86", "H86": "O85 1.01"}, "hirshfeld_charges_e": {"Si46": -0.08, "Si49": 0.17, "O85": -0.12, "H86": 0.11}, "gap_eV": {"r²SCAN+rVV10": 1.94, "HSE06-D3(BJ)": 2.36}, "dipole_e_Å": 0.27}, {"state": "the path's end", "is": "a minimum", "energy_eV": -0.21, "lengths_Å": {"Si49–O85": 1.66, "Si46–H86": 1.49, "O85–H86": 2.45, "Si49–Si46": 3.93}, "stiff_vibrations_per_cm": [2131, 2135, 2146, 2194, 3796], "bonded_neighbours_Å": {"Si46": "H86 1.49, Si28 2.33, Si39 2.34, Si37 2.34", "Si49": "H73 1.49, O85 1.66, Si56 2.37, Si58 2.38", "O85": "H87 0.96, Si49 1.66", "H86": "Si46 1.49"}, "hirshfeld_charges_e": {"Si46": 0.06, "Si49": 0.24, "O85": -0.29, "H86": -0.08}, "gap_eV": {"r²SCAN+rVV10": 2.11, "HSE06-D3(BJ)": 2.55}, "dipole_e_Å": -0.06}]}, "structures": {"about": "Positions in Å of the reacting groups and the atoms that hold them, with the vacuum along +z. The minima and saddles are r²SCAN+rVV10's. The slab is periodic in its plane, so two bonded atoms may be printed a cell apart.", "the path's start": "Si28 5.76 4.08 11.04; Si37 3.84 1.35 12.96; Si39 7.69 1.36 12.96; Si46 5.76 2.71 12.96; Si49 5.76 4.09 14.87; Si56 3.84 5.43 14.87; Si58 7.69 5.43 14.87; H73 5.77 3.22 16.08; O85 5.87 -0.01 18.07; H86 6.46 0.62 17.63; H87 5.04 0.48 18.16", "the saddle": "Si28 5.77 4.07 11.08; Si37 3.90 1.39 12.95; Si39 7.62 1.40 12.94; Si46 5.76 2.85 13.10; Si49 5.77 4.68 15.62; Si56 3.73 5.56 14.94; Si58 7.80 5.58 14.92; H73 5.79 5.00 17.10; O85 5.80 2.89 16.14; H86 5.94 2.40 15.27; H87 6.46 2.62 16.79", "the path's end": "Si28 5.77 4.08 10.99; Si37 3.84 1.35 12.96; Si39 7.69 1.35 12.95; Si46 5.77 2.68 12.86; Si49 5.77 4.92 16.08; Si56 3.76 5.61 15.03; Si58 7.79 5.62 15.02; H73 5.78 5.69 17.36; O85 5.70 3.31 16.44; H86 5.77 3.61 14.01; H87 6.52 2.81 16.47"}, "run_times": ["search for the step's paths with the learned potential PET-MAD and D3(BJ) (87 atoms): 1,229 s on 16 vCPUs (Intel Xeon).", "starts for a second search with the learned potential PET-MAD and D3(BJ) (87 atoms): 289 s on 8 vCPUs (AMD EPYC).", "searches for saddles and their ends with a learned potential, and not DFT (87 atoms): 90 s on one shared H100.", "single points on a second search's paths with the learned potential PET-MAD and D3(BJ) (87 atoms): 35 s on 4 vCPUs (AMD EPYC).", "search for the lowest product with the learned potential PET-MAD and D3(BJ) (87 atoms): 237 s on 16 vCPUs (AMD EPYC).", "first guesses at the step's saddles with the learned potential PET-MAD and D3(BJ) (87 atoms): 317 s on 16 vCPUs (AMD EPYC).", "relaxations with a learned potential, and not DFT (87 atoms): 33 s on one shared H100.", "checks of the proposed structures with the learned potential PET-MAD and D3(BJ) (87 atoms): 22 s on 8 vCPUs (AMD EPYC).", "single points of a molecule or a capped cluster in HSE06-D3(BJ), ωB97M-V, r²SCAN+rVV10, in a triple-zeta basis, in PySCF, 5 runs (3 to 26 atoms): 12 to 305 s each on 8 vCPUs (AMD EPYC).", "CCSD(T) of a molecule or a capped cluster in a triple-zeta basis, with MP2 in a quadruple-zeta one, in PySCF, 4 runs (23 to 26 atoms): 531 to 1,344 s each on 16 vCPUs (AMD EPYC).", "CCSD(T) of a molecule or a capped cluster in a triple-zeta basis, with MP2 in a quadruple-zeta one, in PySCF (3 atoms): 6 s on 8 vCPUs (AMD EPYC)."]}